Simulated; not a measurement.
{"formula": "Cs2CrO4", "space_group": "Pnma", "property": "band gap", "method": {"name": "HSE06, without phonons or spin–orbit coupling, but for the values that name the coupling", "program": "dft", "known_error": "We have no test on chromates, and in our tests on 35 oxides of other early transition metals with wide gaps, HSE06 lay 1.0 eV above the measured edge of absorption on average."}, "notes": ["The chromate ion also absorbs light below this gap, by an excitation within the ion, so the gap is no edge of absorption.", "HSE06's band edges were sought on its k-mesh, at points where the ground state's bands lie at or near their edges, and where its own levels pointed to a narrower gap. So a place that symmetry doesn't fix is usually taken from those bands, and is only rough.", "Coordinates of k are in the reciprocal axes of the conventional cell."], "structure": {"cell": {"a": 8.452, "b": 6.295, "c": 11.216}, "sites": [["Cs", "4c", 0.0153, 0.25, 0.1949], ["Cs", "4c", 0.3315, 0.25, 0.9101], ["Cr", "4c", 0.2647, 0.25, 0.5799], ["O", "4c", 0.208, 0.25, 0.4393], ["O", "4c", 0.4583, 0.25, 0.5876], ["O", "8d", 0.1948, 0.0361, 0.6455]], "relaxed_in": "r²SCAN", "starting_structure": "a measured one from the Crystallography Open Database"}, "values": {"band_gap_eV": 4.66, "gap_type": "indirect, but nearly direct", "valence_top_at": "near k = (0, 0.3, 0)", "conduction_bottom_at": "Γ", "least_direct_gap_eV": 4.68, "least_direct_gap_at": "Γ", "band_gap_with_spin_orbit_eV": 4.66}, "ground_state": {"method": "r²SCAN", "program": "dft", "energy_above_hull_meV_per_atom": 0, "band_gap_eV": 3.49, "magnetic_order": "none"}, "notes_on_the_results": {"notes": ["At their nearest, the two edges' k-points lie 0.30 Å⁻¹ apart.", "Spin–orbit coupling doesn't change the gap in r²SCAN on this structure, and so is taken not to change HSE06's."]}, "run_times": {"this_property": ["HSE06 single point with band energies (28 atoms, 12 k-points, bands at 9 k-points): 52 s on 16 vCPUs (AMD EPYC).", "r²SCAN+SOC single point with band energies (28 atoms, 16 k-points, with a search for the band edges over many further k-points): 29 s on 16 vCPUs (AMD EPYC).", "Together these used 22 vCPU-minutes.", "Of these, the runs added for a study of the band edges with spin–orbit coupling (methods run: r²SCAN+SOC) used 7.7 vCPU-minutes.", "A calculation may also rest on runs that weren't added for it."]}}